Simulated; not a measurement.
{"formula": "Ti2VS4", "space_group": "C2/m", "property": "plasma frequency and Fermi velocity", "method": {"name": "r²SCAN", "program": "The DFT code and BoltzTraP2 26.3.1", "known_error": "In our tests on 28 metals, its plasma frequencies missed the measured ones by 13% in the median and were mostly too high, most of all in the magnets Fe and FeSn, at 1.7 and 2.6 times the measured."}, "notes": ["BoltzTraP2 interpolated the bands from 618 irreducible k-points. The sums over the Fermi surface are at 300 K, without spin–orbit coupling, averaged over magnetic domains. The plasma frequency is Drude's, unscreened. All electrons are taken to have one mean free path λ, which isn't calculated. Correlations that make electrons heavier are left out.", "These are the figures of the magnetic order that is given, and can change much with that order.", "The remaining notes are on the crystal's structure and ground state.", "Without a U, r²SCAN can turn an insulating sulfide or selenide with moments into a metal, as r²SCAN did GaV₄S₈ in our tests, though most such metals had no gap in HSE06 either.", "r²SCAN can give a metal moments that are too large, or that the real one lacks, and can choose the wrong order."], "caution": "The crystal's structure or ground state is in some doubt; see the notes after the results.", "structure": {"cell": {"a": 13.042, "b": 3.395, "c": 6.038, "beta": 116.67}, "sites": [["Ti", "4i", 0.2561, 0, 0.2833], ["V", "2a", 0, 0, 0], ["S", "4i", 0.1181, 0, 0.4473], ["S", "4i", 0.3679, 0, 0.0289]], "relaxed_in": "r²SCAN", "starting_structure": "a calculated one from the Materials Project"}, "values": {"plasma_frequency_eV": 1.87, "rms_fermi_velocity_1e5_m_per_s": 2.76, "resistivity_times_mean_free_path_1e-16_ohm_m2": 41.5, "lowest_plasma_frequency_eV": 1.18, "highest_plasma_frequency_eV": 2.47, "resistivity_times_mean_free_path_along_best_axis_1e-16_ohm_m2": 25.6, "resistivity_times_mean_free_path_along_worst_axis_1e-16_ohm_m2": 87.4}, "ground_state": {"method": "r²SCAN", "program": "dft", "energy_above_hull_meV_per_atom": 0, "magnetic_order": "antiferromagnetic"}, "notes_on_the_results": {"notes": ["The plasma frequency is 2.47 eV along b, 1.74 normal to the ab plane and 1.18 along a, with a root mean square of 1.87. On their own k-mesh, these sums have 0.30 states per eV and atom at the Fermi level.", "The resistivity times λ is 25.6 × 10⁻¹⁶ Ω m² along b, 46.0 normal to the ab plane and 87.4 along a, with a harmonic mean of 41.5.", "The remaining notes are on the crystal's structure and ground state.", "In its magnetic order, a distortion shifts atoms by up to 0.05 Å, which is averaged out in the structure that is given."]}, "run_times": {"this_property": ["r²SCAN single point with band energies, 6 runs (28 atoms, 216 k-points, spin-polarised): from 2.3 min (bands at 86 k-points) to 5.2 min (bands at 320 k-points) on 16 vCPUs (AMD EPYC), summing to 23 min.", "BoltzTraP2, band interpolation and Boltzmann transport, 3 runs (28 atoms, 18 bands): from 3 s (86 irreducible k-points) to 4 s (618 irreducible k-points) on 4 vCPUs (Intel Xeon), summing to 11 s.", "Together these used 6.2 vCPU-hours."]}}